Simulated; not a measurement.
{"formula": "AlNbO4", "space_group": "C2/m", "property": "point defect", "of": {"defect": "Mg on Al's site"}, "method": {"name": "r²SCAN supercell at one k-point, searched from several starting structures in PBEsol, corrected for its size, and set against HSE06's band edges", "program": "VASP 6.6.1, with our DFT code for the band edges and the permittivity, and pydefect 0.10.1 for the correction", "known_error": "Twenty-four acceptors' levels were 0.26 eV from measured ones on average, and mostly too deep, and localised holes were up to 0.8 eV too deep; formation energies were 0.5 eV off for Schottky and Frenkel pairs, nearly all in halides, and a like calculation of neutral oxygen vacancies was 0.8 eV off."}, "notes": ["Charges from +1 to −1 were calculated, in a supercell of 96 atoms whose images lie 10.0 Å apart. There, at one mean-value k-point, away from Γ, VASP relaxed nine defect structures with PBEsol, and then, with r²SCAN, the best at each charge that the defect held. A relaxation stops, often at its first step in the second functional, once it is predicted to gain under 4 meV more in the first or 8 meV in the second, and that gain is counted. One that runs out of steps may have up to 50 meV left. The size correction (after Kumagai and Oba) uses a static permittivity of 8.0 to 14.4 by axis.", "Only the nearest neighbours are listed, so longer bonds may be left out. In such a compound of Nb, HSE06's gap may be too wide as well as too narrow, and the levels' depths err with it. The edges' error also passes into the formation energies of charged states, and of those with a shallow or localised carrier.", "The remaining notes are on the crystal's structure and ground state.", "A crystal with this formula and space group has been made, but this one began from another, predicted structure, and needn't have the same arrangement of atoms.", "In a wide-gap oxide of Ti, V, Nb, Ta, Mo or W, the gap in r²SCAN is typically 0 to 15% below the measured edge of absorption, by our tests."], "caution": "Some of these results are doubtful; see the notes after them.", "structure": {"cell": {"a": 11.828, "b": 3.769, "c": 6.611, "beta": 105.91}, "sites": [["Al", "4i", 0.0994, 0, 0.1814], ["Nb", "4i", 0.1905, 0, 0.7521], ["O", "4i", 0.0624, 0, 0.8778], ["O", "4i", 0.1291, 0, 0.4748], ["O", "4i", 0.2659, 0, 0.1721], ["O", "4i", 0.3651, 0, 0.8056]], "relaxed_in": "r²SCAN", "starting_structure": "a calculated one from the Materials Project"}, "values": {"host_band_gap_eV": 4.67, "stable_charges": [0, -1], "further_charges_may_be_stable": true, "transition_levels": [{"charges": "0/-1", "above_valence_band_eV": 1.44, "below_conduction_band_eV": 3.23, "kind": "hole localised at the defect"}], "formation_energy_with_fermi_level_at_valence_band_top_eV": {"0": 2.05, "-1": 3.49}, "formation_energy_with_fermi_level_in_mid_gap_eV": 1.16, "growth_for_these_energies": {"favours_the_defect": "most", "chemical_potentials_from_elements_at_0_K_eV": {"Mg": -5.61, "Al": -6.62}, "in_equilibrium_with": ["the phases into which the crystal would decompose, in its place", "O₂ gas at 1000 K and 1 bar", "solid Al₂O₃ from the Materials Project", "solid Nb₂O₅ from the Materials Project", "solid MgNb₂O₆ from the Materials Project"]}, "unpaired_electrons": {"0": 1, "-1": 0}, "capture_of_a_carrier": {"charge_before": 0, "captures": "electron", "zero_phonon_line_eV": 3.23, "relaxation_energy_eV": 1.1, "mean_phonon_energy_meV": 66, "huang_rhys_factor": 16.5, "classical_barrier_to_nonradiative_capture_eV": 1.03, "emission_peak_if_radiative_eV": 2.13, "emission_width_at_300_K_eV": 0.69}}, "ground_state": {"method": "r²SCAN", "program": "our DFT code", "energy_above_hull_meV_per_atom": 51, "magnetic_order": "none"}, "notes_on_the_results": {"notes": ["Aligned by the mean electrostatic potential, HSE06's valence-band top lies 0.77 eV below r²SCAN's, and its conduction-band bottom 0.38 eV above r²SCAN's, whose gap is 3.52 eV with the supercell's settings. Unless it is said below, a deep level stays put while those edges move, so its depth changes by that edge's shift.", "At the level (0/−1) the hole is localised on a single O (one with 2 Al and 1 Nb neighbours). Its energy is taken from the orbital that it empties, in the distorted cell with that orbital filled, since r²SCAN would spread it out, and moves with the valence-band top from r²SCAN to HSE06. It isn't known whether the defect can turn positive, since no starting structure put a second hole into the first one's distortion.", "At a charge of −1, it has 6 O at 1.94 to 2.12 Å, where Al had 6 O at 1.84 to 1.99 Å. At a charge of 0 the defect has the localised hole. 78% of its orbital is on one O. The O's 2 bonds to Al, of 1.92 Å, lengthen by 0.10 Å, and its bond to Nb, of 2.04 Å, lengthens by 0.21 Å.", "These energies put the crystal 24 meV per atom above its competing phases of other formulas, which is within the functional's error, so it is taken as level with them, which narrows the chemical potentials' range or fixes them.", "At a charge of 0 the defect can capture an electron from the conduction-band bottom, which frees 3.23 eV. The atoms then move, by 1.8 amu^½ Å in mass-weighted distance, and give 1.10 eV to phonons, so the emission peaks at 2.13 eV. Of that relaxation, 0.29 eV is the correction for the cell's size, mostly for the ions' polarisation beyond it. The motion and its forces are only those within the cell. By the forces that set off that motion, the phonons' mean energy is 66 meV, and so the Huang–Rhys factor is 17. That makes the band 0.64 eV wide at half its height in the cold, and 0.69 eV at 300 K. The two states' parabolas cross 1.0 eV up, which is the classical barrier to capture without light. Any error in HSE06's gap passes into these energies. Stiff modes rule the phonons' mean energy, so the Huang–Rhys factor is a lower bound. The electron is taken from its band's edge, though by this method it first traps itself in this crystal, by 0.42 eV, which would lower the zero-phonon line by as much. In our tests in GaN, this method's emission peaks were 0.15 to 0.9 eV too low.", "By this method a hole also traps itself in the perfect crystal, by 0.95 eV, so no more than the rest of its depth binds it to the defect.", "With the Fermi level at the valence-band top, the formation energy is 4.15 eV at a charge of +1. By these runs that charge is never stable, and in a larger cell the defect may not keep it.", "O₂ is taken as no richer than at 1000 K and 1 bar, and all else is at 0 K. With the Fermi level less than 1.18 eV below the conduction-band bottom its energy is below zero, so it would form until it had pushed the Fermi level back.", "The remaining notes are on the crystal's structure and ground state.", "The crystal lies 51 meV per atom above another structure of this formula, one from the Materials Project in space group C2/m too but with its atoms arranged differently."]}, "run_times": {"this_property": ["Our DFT code, r²SCAN single point (12 atoms, 72 k-points): 9 s on 4 vCPUs (AMD EPYC).", "Our DFT code, HSE06 single point with band energies (12 atoms, 36 k-points, bands at 4 k-points): 29 s on 16 vCPUs (AMD EPYC).", "Our DFT code, r²SCAN single point with band energies (12 atoms, 128 k-points, bands at 4 k-points): 12 s on 4 vCPUs (AMD EPYC).", "Our DFT code, r²SCAN DFPT Γ-point phonons, permittivity and Born charges with their ground state (12 atoms, 72 k-points, further k-points of its own for the field's response): 18 s on 16 vCPUs (AMD EPYC).", "pydefect, finite-size charge corrections, 17 runs: 2 to 3 s each on 4 vCPUs (AMD EPYC), summing to 39 s.", "Its runs, timed or not, include those on the perfect crystal, and any on an element, but not those behind its hull of competing phases."]}}